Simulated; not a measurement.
{"formula": "YAgSeS", "space_group": "P2_1", "property": "Raman spectrum", "method": {"name": "harmonic modes at Γ, from force constants, Born charges and Raman tensors by perturbation theory in r²SCAN, with Placzek's formula for a powder's areas at 532 nm and 300 K, off resonance", "program": "The DFT code, with our own scripts for the modes, their symmetries and their areas", "known_error": "In our tests on 40 insulators, half of 110 measured Raman lines were met within 1.4%, and nine in ten within 7%; the line of largest area was the one that is measured strongest in 8 of 10 crystals (whose spectra we took from memory), and no efficiency was set against a measured one."}, "notes": ["Strongest means of largest area. Widths aren't calculated, and a narrow line may stand taller.", "Only a few kinds of bond are examined in naming a mode's motion, so it may also stretch others.", "Stability away from Γ wasn't calculated.", "The remaining notes are on the crystal's structure and ground state.", "r²SCAN puts Cu's and Ag's filled d levels too high, so such a compound's gap is typically 0.6 to 1.1 eV too narrow, and can close."], "caution": "Some of these results are doubtful; see the notes after them.", "structure": {"cell": {"a": 4.185, "b": 6.666, "c": 6.667, "beta": 91.06}, "sites": [["Ag", "2a", 0.0009, 0, 0.2519], ["Y", "2a", 0.2267, 0.4922, 0.2648], ["Se", "2a", 0.2782, 0.1967, 0.9499], ["S", "2a", 0.261, 0.7945, 0.5489]], "relaxed_in": "r²SCAN", "starting_structure": "a calculated one from the Open Quantum Materials Database"}, "values": {"lines_allowed_by_symmetry": 21, "strongest_line_cm-1": 172, "strongest_line_percent_of_area": 12, "strongest_line_efficiency_1e-9_per_cm_per_sr": 200, "total_efficiency_1e-9_per_cm_per_sr": 1800, "lines": [{"frequency_cm-1": 37, "symmetry": "A", "area_percent_of_strongest": null, "kinetic_energy_and_motion": "Ag 93%"}, {"frequency_cm-1": 66, "symmetry": "A", "area_percent_of_strongest": 63, "kinetic_energy_and_motion": "Ag 56%, Y 25%, Se 15%"}, {"frequency_cm-1": 66, "symmetry": "B", "area_percent_of_strongest": 63, "kinetic_energy_and_motion": "Ag 57%, Y 25%"}, {"frequency_cm-1": 70, "symmetry": "B", "area_percent_of_strongest": 42, "kinetic_energy_and_motion": "Ag 69%, Y 16%"}, {"frequency_cm-1": 76, "symmetry": "A", "area_percent_of_strongest": 14, "kinetic_energy_and_motion": "Y 46%, Se 29%, Ag 23%"}, {"frequency_cm-1": 88, "symmetry": "A", "area_percent_of_strongest": 22, "kinetic_energy_and_motion": "Ag 49%, Y 41%"}, {"frequency_cm-1": 89, "symmetry": "B", "area_percent_of_strongest": 15, "kinetic_energy_and_motion": "Ag 68%, Y 23%"}, {"frequency_cm-1": 124, "symmetry": "A", "area_percent_of_strongest": 6, "kinetic_energy_and_motion": "Se 63%, S 19%, Ag 17%; stretches Ag–Se"}, {"frequency_cm-1": 141, "symmetry": "B", "area_percent_of_strongest": 32, "kinetic_energy_and_motion": "Se 53%, Y 43%"}, {"frequency_cm-1": 145, "symmetry": "A", "area_percent_of_strongest": 57, "kinetic_energy_and_motion": "Se 50%, Y 45%"}, {"frequency_cm-1": 153, "symmetry": "B", "area_percent_of_strongest": 64, "kinetic_energy_and_motion": "Se 65%, Y 17%, Ag 15%; stretches Ag–Se"}, {"frequency_cm-1": 163, "symmetry": "A", "area_percent_of_strongest": 75, "kinetic_energy_and_motion": "Se 60%, Y 22%"}, {"frequency_cm-1": 167, "symmetry": "B", "area_percent_of_strongest": 36, "kinetic_energy_and_motion": "Y 71%, Se 15%"}, {"frequency_cm-1": 172, "symmetry": "A", "area_percent_of_strongest": 100, "kinetic_energy_and_motion": "Y 72%"}, {"frequency_cm-1": 186, "symmetry": "B", "area_percent_of_strongest": 48, "kinetic_energy_and_motion": "Se 64%, Y 30%"}, {"frequency_cm-1": 193, "symmetry": "A", "area_percent_of_strongest": 36, "kinetic_energy_and_motion": "S 56%, Se 34%; stretches Ag–S"}, {"frequency_cm-1": 210, "symmetry": "B", "area_percent_of_strongest": 26, "kinetic_energy_and_motion": "S 79%"}, {"frequency_cm-1": 227, "symmetry": "B", "area_percent_of_strongest": 31, "kinetic_energy_and_motion": "S 86%; stretches Ag–S"}, {"frequency_cm-1": 227, "symmetry": "A", "area_percent_of_strongest": 78, "kinetic_energy_and_motion": "S 86%"}, {"frequency_cm-1": 253, "symmetry": "A", "area_percent_of_strongest": 39, "kinetic_energy_and_motion": "S 91%"}, {"frequency_cm-1": 285, "symmetry": "B", "area_percent_of_strongest": 17, "kinetic_energy_and_motion": "S 91%"}], "optical_modes_by_where_symmetry_allows_them": {"Raman and infrared": "11A + 10B"}, "mean_electronic_permittivity": 7.4}, "ground_state": {"method": "r²SCAN", "program": "dft", "energy_above_hull_meV_per_atom": 20, "magnetic_order": "none"}, "notes_on_the_results": {"notes": ["Its lines under 50 cm⁻¹ aren't counted among the strongest, in the shares or in the efficiencies. They lie close to the laser's own line, and their areas go nearly as the inverse square of an unsure frequency. As calculated, and in percent of the strongest line above 50 cm⁻¹, the area is 56 at 37 cm⁻¹.", "The line at 227 cm⁻¹ is 78% as strong as the strongest, so the calculation's error could make them change places.", "In the vibration at 172 cm⁻¹, with the largest move of an atom taken as 0.1 Å, the first-order changes of length include −0.05 to +0.06 Å for Ag–S (2.62 to 2.63 Å long), −0.02 to 0.00 Å for Ag–Se (2.68 Å long), +0.03 to +0.08 Å for Y–S (2.75 to 2.79 Å long, and changing most at 2.79) and −0.10 to 0.00 Å for Y–Se (2.87 to 2.89 Å long).", "With a least direct gap of only 1.43 eV in r²SCAN, the Raman strengths are rough, and in our test a gap of 1.2 eV gave ZnO the wrong strongest line. They grow fast as a gap narrows, so any error in the gap shows in them, and a laser of 2.33 eV that is near the real gap, or above it, gives other strengths, by resonance.", "Polar modes are given at their transverse frequencies, with only the Raman area that is scattered within about 15 cm⁻¹ of those. Their longitudinal and oblique waves scatter at other frequencies, up to 312 cm⁻¹, and are left out of the lines, the total and the shares."]}, "run_times": {"this_property": ["r²SCAN DFPT Γ-point phonons, permittivity and Born charges with their ground state (8 atoms, 128 k-points, further k-points of its own for the field's response): 47 s on 16 vCPUs (AMD EPYC).", "r²SCAN DFPT Raman tensors and χ⁽²⁾ with their ground state (8 atoms, 96 k-points, 324-point k-mesh for the density and further k-points of its own for the field's response): 10 min on 16 vCPUs (AMD EPYC).", "Together these used 3.0 vCPU-hours."]}}